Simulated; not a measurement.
{"formula": "Ca2Co5Ge4", "space_group": "Fmmm", "property": "Bader charges", "method": {"name": "r²SCAN, with Bader's analysis of the density", "program": "our DFT code", "known_error": "In our tests on over 100 crystals, our DFT code's and VASP's mean charges of an element differed by 0.01 e in the median, and by about 0.3 e at most, in perchlorates, where our DFT code's match a calculation with all the electrons."}, "notes": ["Sites are numbered by element in the order of the structure's list, and are given only where an element's atoms differ by 0.05 e or more.", "A Bader charge is not an oxidation state: in a salt it's usually smaller, and in an alloy it also counts how the atoms share the space.", "Our own script averages the atoms' charges, and gives any maximum of the density on a bond between two like atoms of a non-metal or metalloid to those atoms.", "Electrons between the atoms, as in an electride, count as an atom's unless the density has a maximum there.", "The remaining notes are on the crystal's structure and ground state.", "r²SCAN puts the magnetic metals Cr, Fe and Co too low in energy beside many of their compounds, so one that has been made can seem unstable, most of all where that element is among its competing phases.", "r²SCAN can give a metal moments that are too large, or that the real one lacks, and can choose the wrong order."], "caution": "The crystal's structure or ground state is in some doubt; see the notes after the results.", "structure": {"cell": {"a": 5.508, "b": 9.701, "c": 13.181}, "sites": [["Ca", "8i", 0, 0, 0.3679], ["Co", "4a", 0, 0, 0], ["Co", "8e", 0.25, 0.25, 0], ["Co", "8f", 0.25, 0.25, 0.25], ["Ge", "16m", 0, 0.1521, 0.1313]], "relaxed_in": "r²SCAN", "starting_structure": "a calculated one from the Alexandria database"}, "values": {"mean_charges_e": {"Ca": 1.41, "Co": -0.3, "Ge": -0.33}, "charges_of_unlike_sites_e": {"Co1": -0.45, "Co2": -0.2, "Co3": -0.32}, "mean_basin_volumes_Å3": {"Ca": 13.6, "Co": 15.3, "Ge": 18.1}}, "ground_state": {"method": "r²SCAN", "program": "our DFT code", "energy_above_hull_meV_per_atom": 125, "magnetic_order": "antiferromagnetic"}, "notes_on_the_results": {"notes": ["The remaining notes are on the crystal's structure and ground state.", "Against the structure on which the magnetic orders were first compared, the lowest one's relaxation strains the crystal by up to 3.5%."]}, "run_times": {"this_property": ["Our DFT code, r²SCAN single point with Bader charges (22 atoms, 240 k-points, spin-polarised): 2.5 min on 16 vCPUs (AMD EPYC)."]}}